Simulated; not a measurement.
{"formula": "Ti2CoIr", "space_group": "P4/mmm", "property": "magnetic ground state among collinear orders", "method": {"name": "r²SCAN", "program": "dft", "known_error": "On metals of V to Ni other than oxides and halides in our tests, it told rightly whether a magnet has a net moment or is an antiferromagnet in 82 of 96, made strong magnets' net moments 14% too large on average, and gave moments to 13 of 22 that have no magnetic order. Its competing phases and elements may have used any of our builds. Put on one zero, their energies agreed within 0.13 meV per atom in nine of ten, but about one magnetic run in fifty ended in another state."}, "notes": ["The moments are spins alone, and a site's is that within a sphere whose radius is about 0.4 of its atom's shortest bond.", "The values with spin–orbit coupling rest on a further run, with no atom moved and the spins started along c. All the others leave it out.", "r²SCAN puts the magnetic metals Cr, Fe and Co too low in energy beside many of their compounds, so one that has been made can seem unstable, most of all where that element is among its competing phases.", "Plain r²SCAN's moments in the antiferromagnetic metals that we tested were about right where the measured ones are large, but 1 to 2 μB too high where those are about 2 μB or less. Plain r²SCAN also gives moments, small or large, to many metals that have no magnetic order."], "caution": "Some of these results are doubtful; see the notes after them.", "structure": {"cell": {"a": 3.002, "c": 6.272}, "sites": [["Ti", "2g", 0, 0, 0.2373], ["Co", "1c", 0.5, 0.5, 0], ["Ir", "1d", 0.5, 0.5, 0.5]], "relaxed_in": "r²SCAN", "starting_structure": "a calculated one from the Open Quantum Materials Database"}, "values": {"magnetic_order": "antiferromagnetic", "kind_of_order_is_decided_in_this_method": true, "net_moment_μB_per_formula_unit": 0.0, "site_moments_μB": {"Ti": [0.05, -0.05], "Co": [1.6, -1.6]}, "with_spin_orbit": {"sizes_of_spin_moments_μB": {"Co": 1.6}}, "without_it_on_the_same_k_points": {"sizes_of_spin_moments_μB": {"Co": 1.6}}, "list_of_orders": [{"order": "the ground state's order (spins opposed in none of the Co–Co pairs at 3.02 Å, none at 4.27 Å and all at 6.20 Å)", "energy_meV_per_magnetic_atom": -11.4}, {"order": "parallel spins", "energy_meV_per_magnetic_atom": 0}, {"order": "spins opposed in half of the Co–Co pairs at 3.02 Å, half at 4.27 Å and all at 6.20 Å", "energy_meV_per_magnetic_atom": 5.8}, {"order": "spins opposed in half of the Co–Co pairs at 3.02 Å, all at 4.27 Å and all at 6.20 Å", "energy_meV_per_magnetic_atom": 26}, {"order": "spins opposed in all of the Co–Co pairs at 3.02 Å, none at 4.27 Å and all at 6.20 Å", "energy_meV_per_magnetic_atom": 40}]}, "ground_state": {"method": "r²SCAN", "program": "dft", "energy_above_hull_meV_per_atom": 27}, "notes_on_the_results": {"notes": ["By their coarse meshes of k-points, the list's energies can be several meV off.", "The crystal lies 27 meV per atom above another structure of this formula, one from the Materials Project in space group Fm-3m.", "Spins are parallel out to 6.00 Å, and opposed in all of the Co–Co pairs at 6.27 Å and in none at 6.71 Å. The spins form alternating (001) layers, 6.3 Å apart.", "This is the lowest state found from eight collinear starts. The list's distances and energies, per Co, are from rougher runs with fewer k-points, on the structure relaxed from parallel spins. With the two compared states relaxed and with the full k-points, this state lies 16.7 meV per Co below parallel spins. The list leaves out further states, from +35 up."]}}